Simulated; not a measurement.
{"formula": "Si2SeS3", "space_group": "Cm", "property": "surface energy and band edges", "of": {"face": "(4 0 -1)", "terminations": ["S, with S at 1.16 Å beneath it as cut", "S, with Se at 1.11 Å beneath it as cut"]}, "method": {"name": "r²SCAN+rVV10 on a slab, with HSE06 for the band edges that are marked so", "program": "dft", "known_error": "In our tests on ten faces, ionisation energies were on average 0.4 eV off in HSE06 and 0.8 in r²SCAN, and up to 1.1 and 1.7 too low (MgO), and seven faces' affinities 0.3 and 0.4 eV off on average, and up to 0.9 and 1.2; the surface energy is untested."}, "notes": ["Layers, chains or molecules can stay where the learned potential left them, with forces under the limit, so the outer atoms' moves are unsure.", "The cut isn't flat, but goes round some atoms.", "The cut breaks no bond between nearest neighbours.", "The slab's two sides differ, so its energy and stress are their means, and any pair of numbers is in the order of the terminations.", "The slab is bare and stoichiometric. A learned potential (PET-OMat) chose its cut and starting positions, from which r²SCAN+rVV10 relaxed it, with its middle held. A reconstruction may have been missed.", "The remaining notes are on the crystal's structure and ground state.", "The gap in r²SCAN+rVV10 is typically 20 to 30% too narrow, by our tests."], "values": {"mean_surface_energy_J_per_m2": 0.13, "ionisation_energy_eV": [6.33, 6.22], "electron_affinity_eV": [3.55, 3.43], "ionisation_energy_hse06_eV": [6.76, 6.63], "electron_affinity_hse06_eV": [3.27, 3.14], "mean_tensile_surface_stress_averaged_over_directions_N_per_m": 0.0, "outer_atoms_move_out_from_slab_middle_A": [{"S": 0.0}, {"S": -0.02}]}, "structure": {"cell": {"a": 11.173, "b": 5.597, "c": 5.618, "beta": 119.97}, "sites": [["Si", "4b", 0, 0.2472, 0], ["Se", "2a", 0.3722, 0, 0.6461], ["S", "2a", 0.1181, 0, 0.9115], ["S", "2a", 0.6164, 0, 0.3186], ["S", "2a", 0.8865, 0, 0.1012]], "relaxed_in": "r²SCAN+rVV10", "starting_structure": "a calculated one from the Open Quantum Materials Database", "slab": {"atoms": 42, "thickness_A": 19.6, "surface_cell": {"a": 5.6, "b": 10.13, "gamma": 74.0}}}, "ground_state": {"method": "r²SCAN+rVV10", "program": "dft", "energy_above_hull_meV_per_atom": 13, "magnetic_order": "none"}, "run_times": {"this_property": ["The learned potential PET-OMat, first guess at the structure, which DFT may not use (6 atoms): 10 s on 4 vCPUs (AMD EPYC).", "The learned potential PET-OMat, screening and relaxations of candidate slabs, 5 runs (at most 128 atoms): from 25 s (1 face) to 4.2 min (13 faces) on 16 vCPUs, summing to 7.4 min.", "r²SCAN+rVV10 single point, 9 runs (cell with vacuum): from 13 s (30 atoms, 16 k-points) to 24 s (42 atoms, 8 k-points) on 16 vCPUs (AMD EPYC), summing to 2.5 min.", "r²SCAN+rVV10 single point, 7 runs: from 9 s (6 atoms, 80 k-points) to 21 s (18 atoms, 16 k-points, cell with vacuum) on 4 vCPUs (AMD EPYC), summing to 81 s.", "r²SCAN+rVV10 relaxation in a fixed cell, 4 runs (9 k-points, cell with vacuum): from 16 s (18 atoms, 5 steps) to 28 s (42 atoms, 5 steps) on 16 vCPUs (AMD EPYC), summing to 89 s.", "r²SCAN+rVV10 single point with band energies, 2 runs (cell with vacuum): 37 s (30 atoms, 16 k-points, bands at 26 k-points) and 50 s (42 atoms, 8 k-points, bands at 18 k-points) on 16 vCPUs (AMD EPYC).", "r²SCAN+rVV10 single point with band energies, 2 runs (6 atoms, bands at 1 k-point): 7 s (4×4×4 k-mesh) and 7 s (48 k-points) on 4 vCPUs (AMD EPYC).", "HSE06 single point with band energies (6 atoms, 4×4×4 k-mesh, bands at 2 k-points): 14 s on 16 vCPUs (AMD EPYC).", "HSE06 single point, 2 runs (9 k-points, cell with vacuum): 20 s (18 atoms) and 55 s (30 atoms) on 16 vCPUs (AMD EPYC).", "Together these used 3.9 vCPU-hours.", "These runs were for 5 cuts of its faces together."]}}